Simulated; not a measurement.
{"formula": "Sr6SbSe4", "space_group": "Cmcm", "property": "orbital make-up of the electronic states", "method": {"name": "r²SCAN+rVV10, with Löwdin's projections of the states", "program": "our DFT code", "known_error": "In our tests on 61 crystals, our DFT code and VASP agreed within 0.05 eV on a centre and 1 point on a share nine times in ten, but another choice of orbitals often changes a share by 10 to 60% of itself, and typically moves a centre by 0.1 eV, or by 0.3 for an early metal's d and 0.7 for a metal's p."}, "notes": ["Our DFT code projects the states on free atoms' orbitals, made orthogonal by Löwdin's method, and our own script averages over energy, so counts and shares are approximate.", "A shell's centre is the mean energy of the middle 80% of its filled states, over all its element's atoms, and its marks are the means around their 10% and 90% points. Its count includes its share of the bonds, so a formally empty shell has one too.", "Energies are from the Fermi level, and states are counted down to −17 eV. A shell may have gaps between its marks, so its centre is a mean and needn't be a level. Weight in a distant band can pull a mark far out, and the centre too.", "Densities of states are of both spins, and are converged to about 5%, except beside narrow peaks and in dips. Those at the Fermi level are averaged over about 0.1 eV, so beside a steep edge they take in its tail.", "The rest of the states lies in shells that aren't named, such as most elements' outer s, or in no orbital, as between the atoms. Most metals' empty p shells aren't projected on, so their neighbours' counts and shares take in part of that weight.", "The empty d shell of Sr is projected on for the shares, and not for the counts.", "The d shell of Sr is wide enough to take in part of the neighbours' states, so its weight at the Fermi level can be too high.", "These states are calculated without spin–orbit coupling, which would split Sb 5p and Se 4p.", "The remaining notes are on the crystal's structure and ground state.", "r²SCAN+rVV10 can give a metal moments that are too large, or that the real one lacks, and can choose the wrong order."], "caution": "The crystal's structure or ground state is in some doubt; see the notes after the results.", "values": {"filled_shells": {"Sb 5s": {"electrons_per_atom": 1.8, "centre_eV": -9.11, "lower_mark_eV": -9.3, "upper_mark_eV": -8.6}, "Sb 5p": {"electrons_per_atom": 5.0, "centre_eV": -2.23, "lower_mark_eV": -2.9, "upper_mark_eV": -1.5}, "Se 4p": {"electrons_per_atom": 5.4, "centre_eV": -3.96, "lower_mark_eV": -4.7, "upper_mark_eV": -3.4}}, "states_at_the_fermi_level_per_eV_per_atom": 0.02, "mean_states_per_eV_per_atom_in_ranges_from_the_fermi_level": {"−1.5 to 0 eV": 0.091, "−0.3 to 0 eV": 0.051, "0 to 0.3 eV": 0.12, "0 to 1.5 eV": 0.45}, "shares_at_the_fermi_level_percent": {"Sr 4d": 79, "Sb 5p": 7, "Se 4p": 2, "the rest": 11}, "states_at_the_fermi_level_per_eV_per_atom_of_its_element": {"Sr 4d": 0.029, "Sb 5s": 0.0, "Sb 5p": 0.015, "Se 4p": 0.001}}, "structure": {"cell": {"a": 4.493, "b": 14.499, "c": 22.288}, "sites": [["Sr", "4a", 0, 0, 0], ["Sr", "4c", 0, 0.1703, 0.25], ["Sr", "8f", 0, 0.2715, 0.5866], ["Sr", "8f", 0, 0.4559, 0.1659], ["Sb", "4c", 0, 0.838, 0.25], ["Se", "8f", 0, 0.0925, 0.1226], ["Se", "8f", 0, 0.3621, 0.0421]], "relaxed_in": "r²SCAN+rVV10", "starting_structure": "a calculated one from the Alexandria database"}, "ground_state": {"method": "r²SCAN+rVV10", "program": "our DFT code", "energy_above_hull_meV_per_atom": 45, "magnetic_order": "ferromagnetic", "kind_of_order_is_decided_in_this_method": false}, "notes_on_the_results": {"notes": ["Within 1.5 eV of the Fermi level the density of states, per eV and atom and averaged over about 0.1 eV, is highest (0.74) at the upper end of that range. Within 1.5 eV of the Fermi level it is lowest (0.016) at −0.90 eV.", "The remaining notes are on the crystal's structure and ground state.", "The magnetic order is undecided, since a rougher run with opposed spins, which are slight within the atomic spheres, ended near or below parallel spins and wasn't followed up.", "The ground state's bands, in r²SCAN+rVV10, touch or overlap only slightly, and that functional can close a real gap."]}, "run_times": {"this_property": ["Our DFT code, r²SCAN+rVV10 single point with density of states, 2 runs (22 atoms, 192 k-points, 675-point k-mesh for the density of states, spin-polarised): 13 to 14 min each on 16 vCPUs (Intel Xeon).", "Of these, the runs added for the analysis of the shells (methods run: r²SCAN+rVV10) used 3.5 vCPU-hours.", "Of these, the runs added for the analysis of the Fermi level (methods run: r²SCAN+rVV10) used 3.8 vCPU-hours.", "A calculation may also rest on runs that weren't added for it."]}}